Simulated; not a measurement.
{"formula": "Li2Pd3B", "space_group": "P4_332", "property": "formation and cohesive energy", "units": {"formation energy": "eV per atom", "cohesive energy": "eV per atom"}, "notes": ["The measured volume is a single paper's, mostly at room temperature, and other papers' can differ from it by 1 or 2%.", "These energies are for 0 K, without zero-point motion, and without spin–orbit coupling unless their method names it.", "The starting structure is a measured one from the Crystallography Open Database, with 24 atoms in the primitive cell.", "A method without structure_from relaxed the crystal itself. Its time sums all of its runs on this crystal, with any search of magnetic orders. A method with structure_from starts from that ground state, whose runs its time leaves out, and so does one with relaxed_again_from, which then relaxes the crystal by its own method. Runs on elements and free atoms, which many crystals share, are mostly left out too. Machines differ, so like runs' times can differ severalfold. K-points are counted before symmetry."], "calculated": {"the local density approximation": [{"method": "LDA", "program": "our DFT code", "notes": ["Its PAW files were made for PBE, and in tests two programs' LDA formation energies typically differed by 0.01 eV per atom, and by 0.02 in oxides."], "values": {"formation energy": -0.475}, "volume_above_measured_percent": -4.0, "vCPU_hours": 0.16, "longest_run": "Our DFT code, LDA single point (24 atoms, 500 k-points): 31 s on 4 vCPUs (AMD EPYC)"}], "GGAs": [{"method": "AM05", "program": "VASP 6.6.1", "values": {"formation energy": -0.44}, "volume_above_measured_percent": -1.1}, {"method": "BLYP", "program": "our DFT code", "values": {"formation energy": -0.519}, "volume_above_measured_percent": 7.7, "vCPU_hours": 0.69, "longest_run": "Our DFT code, BLYP single point (48 atoms, 54 k-points, spin-polarised, light settings): 40 s on 16 vCPUs (AMD EPYC)", "notes_on_the_results": {"notes": ["Its formation energy is from bcc Li (space group Im-3m), fcc Pd (space group Fm-3m, ferromagnetic in BLYP, unlike the real metal) and α-rhombohedral B (space group R-3m)."]}}, {"method": "PBE", "program": "our DFT code", "values": {"formation energy": -0.463}, "volume_above_measured_percent": 2.9, "vCPU_hours": 0.19, "longest_run": "Our DFT code, PBE single point (24 atoms, 250 k-points): 32 s on 4 vCPUs (Intel Xeon)"}, {"method": "PBEsol", "program": "our DFT code", "values": {"formation energy": -0.456}, "volume_above_measured_percent": -1.0, "vCPU_hours": 0.19, "longest_run": "Our DFT code, PBEsol single point (24 atoms, 500 k-points): 40 s on 4 vCPUs (Intel Xeon)"}, {"method": "revPBE", "program": "our DFT code", "values": {"formation energy": -0.456}, "volume_above_measured_percent": 5.1, "vCPU_hours": 0.19, "longest_run": "Our DFT code, revPBE single point (24 atoms, 7×7×7 k-mesh): 24 s on 4 vCPUs (AMD EPYC)", "notes_on_the_results": {"notes": ["Its formation energy is from bcc Li (space group Im-3m), fcc Pd (space group Fm-3m, ferromagnetic in revPBE, unlike the real metal) and α-rhombohedral B (space group R-3m)."]}}, {"method": "RPBE", "program": "our DFT code", "values": {"formation energy": -0.456}, "volume_above_measured_percent": 5.7, "vCPU_hours": 0.21, "longest_run": "Our DFT code, RPBE single point (24 atoms, 7×7×7 k-mesh): 23 s on 4 vCPUs (AMD EPYC)", "notes_on_the_results": {"notes": ["Its formation energy is from bcc Li (space group Im-3m), fcc Pd (space group Fm-3m, ferromagnetic in RPBE, unlike the real metal) and α-rhombohedral B (space group R-3m)."]}}], "GGAs with dispersion forces": [{"method": "BEEF-vdW", "program": "VASP 6.6.1", "values": {"formation energy": -0.429}, "volume_above_measured_percent": 5.1, "notes_on_the_results": {"notes": ["Its formation energy is from bcc Li (space group Im-3m), fcc Pd (space group Fm-3m, ferromagnetic in BEEF-vdW, unlike the real metal) and α-rhombohedral B (space group R-3m)."]}}, {"method": "optB86b-vdW", "program": "VASP 6.6.1", "values": {"formation energy": -0.439}, "volume_above_measured_percent": 1.1, "notes_on_the_results": {"notes": ["Its formation energy is from bcc Li (space group Im-3m), fcc Pd (space group Fm-3m, ferromagnetic in optB86b-vdW, unlike the real metal) and α-rhombohedral B (space group R-3m)."]}}, {"method": "optB88-vdW", "program": "VASP 6.6.1", "values": {"formation energy": -0.464}, "volume_above_measured_percent": 2.7, "notes_on_the_results": {"notes": ["Its formation energy is from bcc Li (space group Im-3m), fcc Pd (space group Fm-3m, ferromagnetic in optB88-vdW, unlike the real metal) and α-rhombohedral B (space group R-3m)."]}}, {"method": "PBE+D3", "program": "our DFT code", "values": {"formation energy": -0.472}, "volume_above_measured_percent": -1.6, "vCPU_hours": 0.23, "longest_run": "Our DFT code, PBE+D3 single point (24 atoms, 500 k-points): 22 s on 4 vCPUs (AMD EPYC)"}, {"method": "rev-vdW-DF2", "program": "VASP 6.6.1", "values": {"formation energy": -0.446}, "volume_above_measured_percent": 1.3, "notes_on_the_results": {"notes": ["Its formation energy is from bcc Li (space group Im-3m), fcc Pd (space group Fm-3m, ferromagnetic in rev-vdW-DF2, unlike the real metal) and α-rhombohedral B (space group R-3m)."]}}, {"method": "revPBE+D3", "program": "our DFT code", "values": {"formation energy": -0.476}, "volume_above_measured_percent": -3.7, "vCPU_hours": 0.28, "longest_run": "Our DFT code, revPBE+D3 relaxation (24 atoms, 128 k-points, 5 steps): 29 s on 16 vCPUs (Intel Xeon)"}, {"method": "rVV10", "program": "VASP 6.6.1", "values": {"formation energy": -0.423}, "volume_above_measured_percent": 4.8, "notes_on_the_results": {"notes": ["Its formation energy is from bcc Li (space group Im-3m), fcc Pd (space group Fm-3m, ferromagnetic in rVV10, unlike the real metal) and α-rhombohedral B (space group R-3m)."]}}, {"method": "vdW-DF-cx", "program": "VASP 6.6.1", "values": {"formation energy": -0.425}, "volume_above_measured_percent": 0.3}, {"method": "vdW-DF2", "program": "VASP 6.6.1", "values": {"formation energy": -0.459}, "volume_above_measured_percent": 10.9, "notes_on_the_results": {"notes": ["Its formation energy is from bcc Li (space group Im-3m), fcc Pd (space group Fm-3m, ferromagnetic in vdW-DF2, unlike the real metal) and α-rhombohedral B (space group R-3m)."]}}, {"method": "vdW-DF3-opt2", "program": "VASP 6.6.1", "values": {"formation energy": -0.447}, "volume_above_measured_percent": 0.9, "notes_on_the_results": {"notes": ["Its formation energy is from bcc Li (space group Im-3m), fcc Pd (space group Fm-3m, ferromagnetic in vdW-DF3-opt2, unlike the real metal) and α-rhombohedral B (space group R-3m)."]}}], "meta-GGAs": [{"method": "LAK", "program": "VASP 6.6.1", "values": {"formation energy": -0.356}, "volume_above_measured_percent": 6.6, "notes_on_the_results": {"notes": ["Its formation energy is from bcc Li (space group Im-3m), fcc Pd (space group Fm-3m, ferromagnetic in LAK, unlike the real metal) and α-rhombohedral B (space group R-3m)."]}}, {"method": "MS2", "program": "VASP 6.6.1", "values": {"formation energy": -0.384}, "volume_above_measured_percent": -0.5, "notes_on_the_results": {"notes": ["Its formation energy is from bcc Li (space group Im-3m), fcc Pd (space group Fm-3m, ferromagnetic in MS2, unlike the real metal) and α-rhombohedral B (space group R-3m)."]}}, {"method": "r²SCAN", "program": "our DFT code", "values": {"formation energy": -0.448, "cohesive energy": 4.06}, "volume_above_measured_percent": 0.8, "vCPU_hours": 0.74, "longest_run": "Our DFT code, r²SCAN single point (48 atoms, 54 k-points, spin-polarised, light settings): 45 s on 16 vCPUs (AMD EPYC)", "notes_on_the_results": {"notes": ["Its formation energy is from bcc Li (space group Im-3m), fcc Pd (space group Fm-3m, ferromagnetic in r²SCAN, unlike the real metal; the moments lower it by about 10 meV per atom) and α-rhombohedral B (space group R-3m)."]}}, {"method": "r²SCAN", "program": "VASP 6.6.1", "values": {"formation energy": -0.451, "cohesive energy": 4.05}, "volume_above_measured_percent": 0.9, "notes_on_the_results": {"notes": ["Its formation energy is from bcc Li (space group Im-3m), fcc Pd (space group Fm-3m, ferromagnetic in r²SCAN, unlike the real metal; the moments lower it by about 10 meV per atom) and α-rhombohedral B (space group R-3m)."]}}, {"method": "r²SCAN+D3", "program": "our DFT code", "values": {"formation energy": -0.454}, "volume_above_measured_percent": -1.2, "vCPU_hours": 0.78, "longest_run": "Our DFT code, r²SCAN+D3 single point (48 atoms, 54 k-points, spin-polarised, light settings): 38 s on 16 vCPUs (AMD EPYC)", "notes_on_the_results": {"notes": ["Its formation energy is from bcc Li (space group Im-3m), fcc Pd (space group Fm-3m, ferromagnetic in r²SCAN+D3, unlike the real metal; the moments lower it by about 10 meV per atom) and α-rhombohedral B (space group R-3m)."]}}, {"method": "r²SCAN+D4", "program": "our DFT code", "values": {"formation energy": -0.449}, "volume_above_measured_percent": -0.2, "vCPU_hours": 1.2, "longest_run": "Our DFT code, r²SCAN+D4 single point (48 atoms, 54 k-points, spin-polarised, light settings): 2.2 min on 16 vCPUs (Intel Xeon)", "notes_on_the_results": {"notes": ["Its formation energy is from bcc Li (space group Im-3m), fcc Pd (space group Fm-3m, ferromagnetic in r²SCAN+D4, unlike the real metal; the moments lower it by about 10 meV per atom) and α-rhombohedral B (space group R-3m)."]}}, {"method": "r²SCAN+rVV10", "program": "our DFT code", "values": {"formation energy": -0.42, "cohesive energy": 4.23}, "volume_above_measured_percent": -0.2, "vCPU_hours": 0.91, "longest_run": "Our DFT code, r²SCAN+rVV10 single point (48 atoms, 54 k-points, spin-polarised, light settings): 47 s on 16 vCPUs (AMD EPYC)", "notes_on_the_results": {"notes": ["Its formation energy is from bcc Li (space group Im-3m), fcc Pd (space group Fm-3m, ferromagnetic in r²SCAN+rVV10, unlike the real metal; the moments lower it by about 10 meV per atom) and α-rhombohedral B (space group R-3m)."]}}, {"method": "SCAN", "program": "VASP 6.6.1", "values": {"formation energy": -0.483}, "volume_above_measured_percent": -0.6, "notes_on_the_results": {"notes": ["Its formation energy is from bcc Li (space group Im-3m), fcc Pd (space group Fm-3m, ferromagnetic in SCAN, unlike the real metal) and α-rhombohedral B (space group R-3m)."]}}], "hybrid functionals": [{"method": "B3LYP", "program": "our DFT code", "values": {"formation energy": -0.577}, "volume_above_measured_percent": 5.0, "vCPU_hours": 7.8, "longest_run": "Our DFT code, B3LYP relaxation (24 atoms, 54 k-points, 5 steps): 8.2 min on 16 vCPUs (Intel Xeon)", "notes_on_the_results": {"notes": ["Its formation energy is from bcc Li (space group Im-3m), fcc Pd (space group Fm-3m, ferromagnetic in the lowest state that our search found in B3LYP, unlike the real metal) and α-rhombohedral B (space group R-3m)."]}}, {"method": "HSE06", "program": "our DFT code", "values": {"formation energy": -0.524}, "volume_above_measured_percent": 0.8, "vCPU_hours": 3.7, "longest_run": "Our DFT code, HSE06 relaxation (24 atoms, 54 k-points, 5 steps): 3.4 min on 16 vCPUs (AMD EPYC)", "notes_on_the_results": {"notes": ["Its formation energy is from bcc Li (space group Im-3m), fcc Pd (space group Fm-3m, ferromagnetic in the lowest state that our search found in HSE06, unlike the real metal; the moments lower it by about 50 meV per atom) and α-rhombohedral B (space group R-3m)."]}}, {"method": "HSE06+D3", "program": "our DFT code", "values": {"formation energy": -0.534}, "volume_above_measured_percent": -4.5, "vCPU_hours": 4.8, "longest_run": "Our DFT code, HSE06+D3 relaxation (24 atoms, 54 k-points, 5 steps): 4.0 min on 16 vCPUs (AMD EPYC)", "notes_on_the_results": {"notes": ["Its formation energy is from bcc Li (space group Im-3m), fcc Pd (space group Fm-3m, ferromagnetic in the lowest state that our search found in HSE06+D3, unlike the real metal; the moments lower it by about 50 meV per atom) and α-rhombohedral B (space group R-3m)."]}}, {"method": "HSEsol", "program": "our DFT code", "values": {"formation energy": -0.524}, "volume_above_measured_percent": -1.7, "vCPU_hours": 4.5, "longest_run": "Our DFT code, HSEsol relaxation (24 atoms, 54 k-points, 5 steps): 5.2 min on 16 vCPUs (AMD EPYC)", "notes_on_the_results": {"notes": ["Its formation energy is from bcc Li (space group Im-3m), fcc Pd (space group Fm-3m, ferromagnetic in the lowest state that our search found in HSEsol, unlike the real metal) and α-rhombohedral B (space group R-3m)."]}}, {"method": "PBE0", "program": "our DFT code", "values": {"formation energy": -0.533}, "volume_above_measured_percent": 0.9, "vCPU_hours": 5.6, "longest_run": "Our DFT code, PBE0 relaxation (24 atoms, 54 k-points, 5 steps): 4.5 min on 16 vCPUs (AMD EPYC)", "notes_on_the_results": {"notes": ["Its formation energy is from bcc Li (space group Im-3m), fcc Pd (space group Fm-3m, ferromagnetic in the lowest state that our search found in PBE0, unlike the real metal) and α-rhombohedral B (space group R-3m)."]}}, {"method": "r²SCAN0", "program": "our DFT code", "values": {"formation energy": -0.537}, "volume_above_measured_percent": -0.4, "vCPU_hours": 5.3, "longest_run": "Our DFT code, r²SCAN0 relaxation (24 atoms, 54 k-points, 4 steps): 4.1 min on 16 vCPUs (AMD EPYC)", "notes_on_the_results": {"notes": ["Its formation energy is from bcc Li (space group Im-3m), fcc Pd (space group Fm-3m, ferromagnetic in the lowest state that our search found in r²SCAN0, unlike the real metal) and α-rhombohedral B (space group R-3m)."]}}, {"method": "r²SCANh", "program": "our DFT code", "values": {"formation energy": -0.485}, "volume_above_measured_percent": 0.3, "vCPU_hours": 3.8, "longest_run": "Our DFT code, r²SCANh relaxation (24 atoms, 54 k-points, 3 steps): 2.5 min on 16 vCPUs (AMD EPYC)", "notes_on_the_results": {"notes": ["Its formation energy is from bcc Li (space group Im-3m), fcc Pd (space group Fm-3m, ferromagnetic in the lowest state that our search found in r²SCANh, unlike the real metal) and α-rhombohedral B (space group R-3m)."]}}]}, "without_a_value": [{"methods": ["revTPSS in VASP"], "why": "Our set-up doesn't run it."}, {"methods": ["OFR2 in VASP"], "why": "Our set-up doesn't run it."}]}